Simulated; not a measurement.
{"formula": "C12H16Cl2O3S", "space_group": "P-1", "property": "band gap", "method": {"name": "HSE06, without phonons or spin–orbit coupling, but for the values that name the coupling", "program": "dft", "known_error": "In our tests on crystals of molecules or rare-gas atoms, HSE06's gap was 2 to 4.6 eV narrower than our G₀W₀'s and 3.8 narrower than one measured band gap, though 0.3 above one edge of absorption."}, "notes": ["Coordinates of k are in the reciprocal axes of the conventional cell."], "structure": {"cell": {"a": 7.363, "b": 10.133, "c": 10.42, "alpha": 111.95, "beta": 99.62, "gamma": 103.93}, "sites": [["C", "2i", 0.0354, 0.3003, 0.179], ["C", "2i", 0.084, 0.3671, 0.0751], ["C", "2i", 0.1719, 0.281, 0.9625], ["C", "2i", 0.1969, 0.7614, 0.5425], ["C", "2i", 0.2095, 0.8728, 0.4949], ["C", "2i", 0.2043, 0.2892, 0.2734], ["C", "2i", 0.2127, 0.3506, 0.8604], ["C", "2i", 0.3005, 0.8012, 0.6839], ["C", "2i", 0.3234, 0.0232, 0.5852], ["C", "2i", 0.3258, 0.1398, 0.5295], ["C", "2i", 0.4173, 0.9491, 0.7755], ["C", "2i", 0.4287, 0.0591, 0.7251], ["H", "2i", 0.0472, 0.6202, 0.9782], ["H", "2i", 0.0766, 0.8104, 0.8852], ["H", "2i", 0.084, 0.3708, 0.8136], ["H", "2i", 0.108, 0.6454, 0.4715], ["H", "2i", 0.1303, 0.8438, 0.3852], ["H", "2i", 0.1514, 0.2437, 0.3448], ["H", "2i", 0.1827, 0.1548, 0.5139], ["H", "2i", 0.2686, 0.2127, 0.2066], ["H", "2i", 0.255, 0.2764, 0.7736], ["H", "2i", 0.3014, 0.2648, 0.0132], ["H", "2i", 0.3165, 0.3989, 0.3388], ["H", "2i", 0.3319, 0.4578, 0.9175], ["H", "2i", 0.3542, 0.1036, 0.4244], ["H", "2i", 0.4342, 0.2493, 0.6022], ["H", "2i", 0.4985, 0.9785, 0.8846], ["H", "2i", 0.4796, 0.8258, 0.2029], ["O", "2i", 0.0497, 0.6007, 0.7259], ["O", "2i", 0.3101, 0.5314, 0.646], ["O", "2i", 0.3824, 0.7287, 0.896], ["S", "2i", 0.2775, 0.66, 0.7449], ["Cl", "2i", -0.0061, 0.0916, 0.8581], ["Cl", "2i", 0.2568, 0.5566, 0.1786]], "relaxed_in": "r²SCAN+rVV10", "starting_structure": "a measured one from the Crystallography Open Database"}, "values": {"band_gap_eV": 5.04, "gap_type": "indirect", "valence_top_at": "zone-boundary point k = (0.5, 0, 0)", "conduction_bottom_at": "zone-boundary point k = (0, 0, 0.5)", "least_direct_gap_eV": 5.12, "least_direct_gap_at": "zone-boundary point k = (0, 0, 0.5)", "band_gap_with_spin_orbit_eV": 5.04}, "ground_state": {"method": "r²SCAN+rVV10", "program": "dft", "energy_above_hull_meV_per_atom": 179, "band_gap_eV": 4.25, "magnetic_order": "none"}, "notes_on_the_results": {"notes": ["Spin–orbit coupling doesn't change the gap in r²SCAN on this structure, and so is taken not to change HSE06's."]}, "run_times": {"this_property": ["HSE06 single point with band energies (68 atoms, 12 k-points, bands at 6 k-points): 38 s on 32 vCPUs (Intel Xeon).", "r²SCAN single point, 2 runs (68 atoms): 7 s (18 k-points) and 20 s (80 k-points) on 16 vCPUs (AMD EPYC).", "r²SCAN single point with band energies, 2 runs (68 atoms, 18 k-points): 11 s (bands at 29 k-points) and 23 s (bands at 77 k-points) on 16 vCPUs (AMD EPYC).", "r²SCAN+SOC single point with band energies (68 atoms, 18 k-points, with a search for the band edges over many further k-points): 22 s on 16 vCPUs (AMD EPYC).", "Together these used 42 vCPU-minutes.", "Of these, the runs added for a study of the band edges with spin–orbit coupling (methods run: r²SCAN, r²SCAN+SOC) used 22 vCPU-minutes.", "A calculation may also rest on runs that weren't added for it."]}}